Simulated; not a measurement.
{"formula": "Ba2RhIrGa6", "space_group": "C2/m", "property": "relaxed structure and formation energy", "method": {"name": "r²SCAN", "program": "dft", "known_error": "On alloys and other crystals with few anions or none in our tests, it missed measured formation enthalpies by 0.05 eV per atom and volumes by 1.5% on average. Its competing phases and elements may have used any of our builds. Put on one zero, their energies agreed within 0.13 meV per atom in nine of ten, but about one magnetic run in fifty ended in another state."}, "notes": ["A learned potential took the relaxation's first steps, and DFT finished it. No distortion of lower symmetry was looked for, except any that an order of spins or orbitals brings, so the crystal may be unstable against one.", "The values with spin–orbit coupling rest on a further run, with no atom moved. All the others leave it out.", "The hull is built from a list of measured and predicted phases of these elements, in the same method. Most of those were relaxed by a learned potential and then loosely by DFT, which in a few left the potential's cell as it was.", "In our tests the cohesive energies of 22 transition metals missed by 0.4 eV per atom on average, and a compound carries its elements' errors in proportion.", "The states at the Fermi level are averaged over about 0.1 eV.", "A label such as Ga1 counts that element's sites, in the structure's order.", "The formation energy is relative to bcc Ba, fcc Rh, fcc Ir and α-Ga.", "Our list of phases has no other structure of this formula, so none was compared."], "values": {"formation_energy_eV_per_atom": -0.605, "energy_above_hull_meV_per_atom": 15, "cohesive_energy_eV_per_atom": 3.97, "band_gap_eV": 0.0, "states_at_fermi_level_per_eV_per_atom": 0.28, "unenhanced_sommerfeld_coefficient_mJ_per_K2_per_mol_of_atoms": 0.66, "density_g_per_cm3": 7.41, "volume_Å3_per_atom": 22.14, "magnetic_order": "none", "formation_energy_with_spin_orbit_eV_per_atom": -0.602, "band_gap_with_spin_orbit_eV": 0.0, "states_at_fermi_level_with_spin_orbit_per_eV_per_atom": 0.27, "dimensions_of_bonding": 3, "is_polar": false, "nearest_neighbours_Å": {"Rh–Ga": 2.45, "Ir–Ga": 2.47, "Ba–Ga": 3.39}, "neighbours": {"Ba": "12 Ga at 3.39 to 3.73 Å, 1 Ir at 3.81 Å, 1 Rh at 3.82 Å and 2 Ba at 3.87 Å", "Rh": "6 Ga (4 at 2.45 and 2 at 2.49 Å)", "Ir": "6 Ga (4 at 2.47 and 2 at 2.50 Å)", "Ga1": "1 Rh at 2.49 Å, 1 Ir at 2.50 Å, 4 Ga (2 at 2.75 and 2 at 2.77 Å) and 4 Ba (2 at 3.39, 1 at 3.54 and 1 at 3.73 Å)", "Ga2": "1 Rh at 2.45 Å, 1 Ir at 2.47 Å, 4 Ga (2 at 2.75 to 2.77 and 2 at 3.11 to 3.18 Å) and 4 Ba (1 at 3.51, 2 at 3.52 and 1 at 3.53 Å)"}, "lowest_mixture_of_other_formulas": [{"formula": "BaIrGa3", "space_group": "Imma", "share_of_atoms": 0.5, "formation_energy_eV_per_atom": -0.593, "structure_is_from": "OQMD"}, {"formula": "BaRh2Ga3", "space_group": "Cmcm", "share_of_atoms": 0.3, "formation_energy_eV_per_atom": -0.721, "structure_is_from": "OQMD"}, {"formula": "BaGa4", "space_group": "I4/mmm", "share_of_atoms": 0.125, "formation_energy_eV_per_atom": -0.509, "structure_is_from": "the Materials Project"}, {"formula": "BaGa2", "space_group": "P6/mmm", "share_of_atoms": 0.075, "formation_energy_eV_per_atom": -0.577, "structure_is_from": "the Materials Project"}], "energy_above_that_mixture_meV_per_atom": 15}, "structure": {"cell": {"a": 12.12, "b": 6.282, "c": 7.273, "beta": 126.91}, "sites": [["Ba", "4i", 0.2509, 0, 0.8456], ["Rh", "2a", 0, 0, 0], ["Ir", "2d", 0, 0.5, 0.5], ["Ga", "4i", 0.2494, 0, 0.3308], ["Ga", "8j", 0.053, 0.2472, 0.3034]], "relaxed_in": "r²SCAN", "before_relaxation": {"source": "a calculated one from the Alexandria database", "space_group": "C2/m", "cell": {"a": 12.214, "b": 6.38, "c": 7.333, "beta": 126.85}, "sites": [["Ba", "4i", 0.2519, 0, 0.8413], ["Rh", "2a", 0, 0, 0], ["Ir", "2d", 0, 0.5, 0.5], ["Ga", "4i", 0.2494, 0, 0.3276], ["Ga", "8j", 0.0496, 0.2465, 0.3008]]}}, "notes_on_the_results": {"notes": ["No lower state came from starting with parallel or opposed spins.", "It has no gap, as the valence and conduction bands overlap, by at least 0.44 eV.", "With spin–orbit coupling it has no gap, as the valence and conduction bands overlap by at least 0.43 eV. Without it there is none, as they overlap by at least 0.44 eV. The two overlaps come from different k-points, so a change in them needn't all be the coupling's."]}, "run_times": {"relaxation_and_ground_state": ["The learned potential PET-MAD, first guess at the structure, which DFT may not use (10 atoms): 10 s on 4 vCPUs (AMD EPYC).", "r²SCAN single point, 5 runs (10 atoms): from 7 s (144 k-points, light settings) to 17 s (48 k-points, spin-polarised) on 4 vCPUs (AMD EPYC), summing to 52 s.", "r²SCAN single point, 7 runs: from 7 s (10 atoms, 144 k-points, spin-polarised, light settings) to 23 s (20 atoms, 72 k-points, spin-polarised, light settings) on 16 vCPUs (AMD EPYC), summing to 1.7 min.", "r²SCAN relaxation (10 atoms, 180 k-points, 6 steps): 14 s on 16 vCPUs (AMD EPYC).", "r²SCAN single point with band energies, 2 runs (10 atoms, 192 k-points): 10 s (bands at 37 k-points) and 23 s (bands at 334 k-points) on 16 vCPUs (AMD EPYC).", "r²SCAN single point with band energies (10 atoms, 192 k-points, bands at 15 k-points): 22 s on 4 vCPUs (AMD EPYC).", "r²SCAN single point with density of states (10 atoms, 75 k-points, 600-point k-mesh for the density of states): 14 s on 16 vCPUs (AMD EPYC).", "r²SCAN+SOC single point with density of states (10 atoms, 75 k-points, 600-point k-mesh for the density of states): 38 s on 16 vCPUs (AMD EPYC).", "r²SCAN+SOC single point with band energies (10 atoms, 75 k-points, bands at 13 k-points): 11 s on 16 vCPUs (AMD EPYC).", "Together these used 62 vCPU-minutes."]}}